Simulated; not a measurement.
{"formula": "CuFeO", "space_group": "P4/nmm", "property": "altermagnetism and spin splitting", "method": {"name": "r²SCAN", "program": "dft", "known_error": "Its classing of a given order agreed with a second analysis for all 137 antiferromagnets in our tests, so it is as sure as the calculated order and structure."}, "notes": ["These values belong to the calculated collinear order, which may well not be the real one, and another order would have others.", "The remaining notes are on the crystal's structure and ground state.", "r²SCAN binds monovalent Cu in oxides too weakly against divalent Cu and the metal, by about 0.1 eV for each Cu atom in our test against measurement. So it makes Cu₂O unstable against CuO and Cu, though the real one is stable.", "Without a U, r²SCAN can turn an insulating oxide or halide with moments into a metal.", "r²SCAN can give a metal moments that are too large, or that the real one lacks, and can choose the wrong order.", "r²SCAN puts the magnetic metals Cr, Fe and Co too low in energy beside many of their compounds, so this crystal's energy above the hull may be too high."], "values": {"is_altermagnet": false, "largest_spin_moment_within_a_sphere_μB": 3.49}, "structure": {"origin_choice": 2, "cell": {"a": 2.945, "c": 7.123}, "sites": [["Cu", "2c", 0.25, 0.25, 0.0833], ["Fe", "2c", 0.25, 0.25, 0.6811], ["O", "2c", 0.25, 0.25, 0.3734]], "relaxed_in": "r²SCAN", "starting_structure": "a calculated one from the Alexandria database"}, "ground_state": {"method": "r²SCAN", "program": "dft", "energy_above_hull_meV_per_atom": 286, "magnetic_order": "antiferromagnetic"}, "notes_on_the_results": {"notes": ["In the calculated order, spins are parallel out to 2.94 Å, and opposed in all of the Fe–Fe pairs at 3.32 Å and in none at 4.16 Å. The real crystal's pattern can be another.", "It isn't an altermagnet, since an inversion takes one spin's atoms to the other's, which makes the two spins' bands the same at every k-point. None of the orders that were searched is one.", "The remaining notes are on the crystal's structure and ground state.", "The crystal's relaxation began in space group Pmmn with 6 atoms in the primitive cell, and ended within 0.03 Å of the higher symmetry of space group P4/nmm."]}}